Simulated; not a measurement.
{"formula": "LaMg8Ir4", "space_group": "I4/mmm", "property": "electric field gradients and quadrupole couplings", "method": {"name": "r²SCAN", "program": "dft", "known_error": "These runs use's own PAW data, which differ from the ground state's."}, "notes": ["The gradients are for atoms at rest. Vzz is the tensor's principal value of largest size. A coupling is the size of eQVzz/h, for the isotope's tabulated quadrupole moment Q (Stone, IAEA, INDC(NDS)-0833, 2021). A site's number counts its element's sites in the structure's order.", "Spin–orbit coupling is left out, which can move the gradients at and beside Ir. In our tests it moved some heavy elements' by next to nothing, and Bi's in Bi₂Se₃ by over half."], "caution": "Some of these results are doubtful; see the notes after them.", "structure": {"cell": {"a": 9.179, "c": 5.712}, "sites": [["La", "2a", 0, 0, 0], ["Mg", "8i", 0.3338, 0, 0], ["Mg", "8j", 0.2743, 0.5, 0], ["Ir", "8f", 0.25, 0.25, 0.25]], "relaxed_in": "r²SCAN", "starting_structure": "a calculated one from the Alexandria database"}, "values": {"sites": {"La": {"Vzz_1e21_V_per_m2": 4.26, "asymmetry": 0.0, "isotope": "139La", "quadrupole_coupling_size_MHz": 21.2, "highest_NQR_line_MHz": 4.55}, "Mg1": {"Vzz_1e21_V_per_m2": 2.81, "asymmetry": 0.88, "isotope": "25Mg", "quadrupole_coupling_size_MHz": 13.5, "highest_NQR_line_MHz": 3.65}, "Mg2": {"Vzz_1e21_V_per_m2": -2.84, "asymmetry": 0.99, "isotope": "25Mg", "quadrupole_coupling_size_MHz": 13.7, "highest_NQR_line_MHz": 3.62}, "Ir": {"Vzz_1e21_V_per_m2": -41.4, "asymmetry": 0.08, "Vzz_axis": "along c (towards a neighbouring Ir)", "isotope": "191Ir", "quadrupole_coupling_size_MHz": 817, "highest_NQR_line_MHz": 409}}}, "ground_state": {"method": "r²SCAN", "program": "dft", "energy_above_hull_meV_per_atom": 86, "magnetic_order": "none"}, "notes_on_the_results": {"notes": ["Among the atoms of Ir, Vzz lies along 4 different directions.", "By Löwdin's projections in the DFT code, Ir's d orbitals hold 8.58 electrons, and dxy + dx²−y² − (dxz + dyz)/2 − dz² is +0.11, with z along the axis of Vzz. These counts move charge from anions to cations, so they compare only between sites with like neighbours, and to about 0.03 electron. A positive imbalance makes Vzz more positive, but uneven p orbitals, which aren't counted, often outweigh it.", "The gradient at Ir is less sure than the known error says.", "At La, Mg1 and Mg2, a coarser mesh of k-points may change the gradient by up to a quarter, or by 0.04 × 10²¹ V/m² where it is small.", "Where the asymmetry is near 1, Vzz's sign and axis say little.", "The remaining notes are on the crystal's structure and ground state.", "Spin–orbit coupling takes the ground state's density of states at the Fermi level from 0.46 to 0.57 per eV per atom."]}, "run_times": {"this_property": ["r²SCAN single point with electric field gradients (13 atoms, 768 k-points): 75 s on 4 vCPUs (Intel Xeon).", "r²SCAN single point with electric field gradients on a coarser k-mesh as a check (13 atoms, 360 k-points): 55 s on 4 vCPUs (Intel Xeon).", "r²SCAN single point (13 atoms, 360 k-points): 47 s on 4 vCPUs (Intel Xeon).", "Together these used 12 vCPU-minutes."]}}